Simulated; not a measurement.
{"formula": "AlPO4", "space_group": "P6_3mc", "property": "spin–orbit splittings at the band edges", "method": {"name": "r²SCAN with spin–orbit coupling", "program": "dft", "known_error": "In our tests on 11 semiconductors with no atom heavier than tellurium, r²SCAN's split-off energies were typically 5% under the measured ones (in Carrier and Wei, arXiv:cond-mat/0403409), while its gaps are usually too narrow, and its spin splittings have had only one test against measurement (Sakano et al., arXiv:1205.3005)."}, "notes": ["The bands, and so the gap, were made self-consistent with spin–orbit coupling, with no atom moved.", "The remaining notes are on the crystal's structure and ground state.", "The gap in r²SCAN is typically 20 to 30% too narrow, by our tests."], "caution": "The crystal's structure or ground state is in some doubt; see the notes after the results.", "values": {"r²SCAN_gap_without_the_coupling_eV": 6.05, "r²SCAN_gap_with_the_coupling_eV": 6.04, "valence_top_at": "Γ", "conduction_bottom_at": "Γ", "valence_spin_splitting_meV": 0, "valence_spin_splitting_coefficient_α_eV_Å": "under 0.05", "conduction_spin_splitting_meV": 0, "conduction_spin_splitting_coefficient_α_eV_Å": "under 0.05"}, "measured": ["Measured on AlPO4 (phase not stated): optical gap 8.1 eV."], "structure": {"cell": {"a": 5.299, "c": 8.641}, "sites": [["Al", "2b", "1/3", "2/3", 0], ["P", "2b", "1/3", "2/3", 0.3753], ["O", "2b", "1/3", "2/3", 0.1996], ["O", "6c", 0.4893, 0.5107, 0.4339]], "relaxed_in": "r²SCAN", "starting_structure": "a calculated one from the Materials Project"}, "ground_state": {"method": "r²SCAN", "program": "dft", "energy_above_hull_meV_per_atom": 25, "magnetic_order": "none"}, "notes_on_the_results": {"notes": ["Without the coupling, neither edge is a threefold level that lies clear of the other bands, so no split-off energy is given.", "Spins at the valence edge: the band's two branches lie within 1 meV of each other. Near Γ they have no splitting that is linear in k, or one with a coefficient under 0.05 eV Å.", "Spins at the conduction edge: the band's two branches lie within 1 meV of each other. Near Γ they have no splitting that is linear in k, or one with a coefficient under 0.05 eV Å.", "The remaining notes are on the crystal's structure and ground state.", "The crystal lies 25 meV per atom above another structure of this formula, a measured one (COD 9010367) in space group P3_121."]}, "run_times": {"this_property": ["r²SCAN+SOC single point with band energies (12 atoms, 75 k-points, with a search for the band edges over many further k-points): 17 s on 16 vCPUs (AMD EPYC)."]}}